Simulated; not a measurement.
{"formula": "Cd3O2Cl2", "space_group": "P2_1/c", "property": "infrared spectrum", "method": {"name": "r²SCAN, from the harmonic vibrations at Γ and the Born charges", "program": "dft", "known_error": "In our tests of r²SCAN on 200 measured infrared and Raman lines of 41 crystals, half of the frequencies were within 1.6% and nine in ten within 7%, soft ones worst, but no intensity was compared with a measurement."}, "notes": ["By symmetry, the optical modes are 9Ag + 9Bg, seen in Raman spectra alone; and 11Au + 10Bu, seen in infrared spectra alone.", "Only a few kinds of bond are examined in naming a mode's motion, so it may also stretch others.", "The lines are at their harmonic, transverse frequencies. Stability away from Γ wasn't calculated. Intensities are areas, averaged over directions and for a mole of the formula as it's written. A relative one has the largest as 100, and is null where symmetry forbids the line. Brackets give the direction of the field that is absorbed. Only the main shares of the kinetic energy are given.", "The remaining notes are on the crystal's structure and ground state.", "The gap of an oxide of Zn, Cd, In or tetravalent Sn in r²SCAN is often half the real one."], "structure": {"cell": {"a": 6.403, "b": 6.725, "c": 6.69, "beta": 115.81}, "sites": [["Cd", "2a", 0, 0, 0], ["Cd", "4e", 0.4126, 0.1281, 0.7718], ["O", "4e", 0.3324, 0.1132, 0.0636], ["Cl", "4e", 0.1923, 0.6346, 0.9332]], "relaxed_in": "r²SCAN", "starting_structure": "a calculated one from the Materials Project"}, "values": {"infrared_active_lines": 21, "strongest_line_cm-1": 408, "its_intensity_km_per_mol": 505, "total_intensity_km_per_mol": 2387, "highest_polar_longitudinal_frequency_cm-1": 546, "lines": [{"frequency_cm-1": 38, "symmetry": "Au (∥ b)", "relative_intensity": 0, "raman_active": false, "kinetic_energy": "Cd 88%"}, {"frequency_cm-1": 57, "symmetry": "Ag", "relative_intensity": null, "raman_active": true, "kinetic_energy": "Cd 92%"}, {"frequency_cm-1": 64, "symmetry": "Bu (⊥ b)", "relative_intensity": 1, "raman_active": false, "kinetic_energy": "Cd 96%"}, {"frequency_cm-1": 65, "symmetry": "Bg", "relative_intensity": null, "raman_active": true, "kinetic_energy": "Cd 86%"}, {"frequency_cm-1": 71, "symmetry": "Au (∥ b)", "relative_intensity": 0, "raman_active": false, "kinetic_energy": "Cd 88%"}, {"frequency_cm-1": 72, "symmetry": "Bu (⊥ b)", "relative_intensity": 18, "raman_active": false, "kinetic_energy": "Cl 61%, Cd 38%"}, {"frequency_cm-1": 77, "symmetry": "Ag", "relative_intensity": null, "raman_active": true, "kinetic_energy": "Cd 94%"}, {"frequency_cm-1": 93, "symmetry": "Au (∥ b)", "relative_intensity": 0, "raman_active": false, "kinetic_energy": "Cd 58%, Cl 41%"}, {"frequency_cm-1": 99, "symmetry": "Bu (⊥ b)", "relative_intensity": 6, "raman_active": false, "kinetic_energy": "Cd 76%, Cl 21%"}, {"frequency_cm-1": 99, "symmetry": "Au (∥ b)", "relative_intensity": 9, "raman_active": false, "kinetic_energy": "Cd 86%"}, {"frequency_cm-1": 104, "symmetry": "Au (∥ b)", "relative_intensity": 2, "raman_active": false, "kinetic_energy": "Cd 59%, Cl 36%"}, {"frequency_cm-1": 115, "symmetry": "Bg", "relative_intensity": null, "raman_active": true, "kinetic_energy": "Cd 97%"}, {"frequency_cm-1": 118, "symmetry": "Ag", "relative_intensity": null, "raman_active": true, "kinetic_energy": "Cl 58%, Cd 36%"}, {"frequency_cm-1": 123, "symmetry": "Bg", "relative_intensity": null, "raman_active": true, "kinetic_energy": "Cl 86%"}, {"frequency_cm-1": 125, "symmetry": "Bu (⊥ b)", "relative_intensity": 6, "raman_active": false, "kinetic_energy": "Cd 74%, Cl 23%"}, {"frequency_cm-1": 127, "symmetry": "Ag", "relative_intensity": null, "raman_active": true, "kinetic_energy": "Cd 51%, Cl 43%"}, {"frequency_cm-1": 140, "symmetry": "Bu (⊥ b)", "relative_intensity": 17, "raman_active": false, "kinetic_energy": "Cl 75%, Cd 23%"}, {"frequency_cm-1": 142, "symmetry": "Ag", "relative_intensity": null, "raman_active": true, "kinetic_energy": "Cl 93%"}, {"frequency_cm-1": 142, "symmetry": "Au (∥ b)", "relative_intensity": 34, "raman_active": false, "kinetic_energy": "Cl 81%, Cd 19%"}, {"frequency_cm-1": 152, "symmetry": "Bg", "relative_intensity": null, "raman_active": true, "kinetic_energy": "Cl 97%"}, {"frequency_cm-1": 162, "symmetry": "Ag", "relative_intensity": null, "raman_active": true, "kinetic_energy": "Cl 91%"}, {"frequency_cm-1": 168, "symmetry": "Bu (⊥ b)", "relative_intensity": 44, "raman_active": false, "kinetic_energy": "Cl 77%, Cd 23%"}, {"frequency_cm-1": 169, "symmetry": "Au (∥ b)", "relative_intensity": 4, "raman_active": false, "kinetic_energy": "Cd 63%, Cl 30%"}, {"frequency_cm-1": 172, "symmetry": "Bg", "relative_intensity": null, "raman_active": true, "kinetic_energy": "Cl 88%"}, {"frequency_cm-1": 189, "symmetry": "Au (∥ b)", "relative_intensity": 1, "raman_active": false, "kinetic_energy": "Cl 62%, Cd 36%"}, {"frequency_cm-1": 195, "symmetry": "Bu (⊥ b)", "relative_intensity": 2, "raman_active": false, "kinetic_energy": "Cd 90%"}, {"frequency_cm-1": 205, "symmetry": "Bg", "relative_intensity": null, "raman_active": true, "kinetic_energy": "Cd 87%"}, {"frequency_cm-1": 329, "symmetry": "Ag", "relative_intensity": null, "raman_active": true, "kinetic_energy": "O 95%", "motion": "stretches Cd–O"}, {"frequency_cm-1": 356, "symmetry": "Bg", "relative_intensity": null, "raman_active": true, "kinetic_energy": "O 93%", "motion": "stretches Cd–O"}, {"frequency_cm-1": 382, "symmetry": "Au (∥ b)", "relative_intensity": 44, "raman_active": false, "kinetic_energy": "O 87%", "motion": "stretches Cd–O"}, {"frequency_cm-1": 384, "symmetry": "Bu (⊥ b)", "relative_intensity": 56, "raman_active": false, "kinetic_energy": "O 88%", "motion": "stretches Cd–O"}, {"frequency_cm-1": 408, "symmetry": "Bu (⊥ b)", "relative_intensity": 100, "raman_active": false, "kinetic_energy": "O 90%", "motion": "stretches Cd–O"}, {"frequency_cm-1": 451, "symmetry": "Au (∥ b)", "relative_intensity": 20, "raman_active": false, "kinetic_energy": "O 95%", "motion": "stretches Cd–O"}, {"frequency_cm-1": 466, "symmetry": "Ag", "relative_intensity": null, "raman_active": true, "kinetic_energy": "O 96%", "motion": "stretches Cd–O"}, {"frequency_cm-1": 469, "symmetry": "Bg", "relative_intensity": null, "raman_active": true, "kinetic_energy": "O 93%", "motion": "stretches Cd–O"}, {"frequency_cm-1": 485, "symmetry": "Ag", "relative_intensity": null, "raman_active": true, "kinetic_energy": "O 92%", "motion": "stretches Cd–O"}, {"frequency_cm-1": 489, "symmetry": "Bg", "relative_intensity": null, "raman_active": true, "kinetic_energy": "O 99%", "motion": "stretches Cd–O"}, {"frequency_cm-1": 495, "symmetry": "Au (∥ b)", "relative_intensity": 43, "raman_active": false, "kinetic_energy": "O 88%", "motion": "stretches Cd–O"}, {"frequency_cm-1": 508, "symmetry": "Bu (⊥ b)", "relative_intensity": 63, "raman_active": false, "kinetic_energy": "O 89%", "motion": "stretches Cd–O"}]}, "ground_state": {"method": "r²SCAN", "program": "dft", "energy_above_hull_meV_per_atom": 0, "magnetic_order": "none"}, "notes_on_the_results": {"notes": ["The Born charges, as means over directions and each element's atoms, are 2.35 for Cd, −2.08 for O and −1.45 for Cl. A line's dipole needn't follow from the mean Born charges, since their principal values run from −1.71 to −1.09 for Cl."]}, "run_times": {"this_property": ["r²SCAN DFPT Γ-point phonons, permittivity and Born charges with their ground state (14 atoms, 60 k-points, further k-points of its own for the field's response): 1.9 min on 16 vCPUs (Intel Xeon)."]}}